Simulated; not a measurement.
{"step": "HCN* → CH* + N*", "covered_by": "Si*, 21 in the cell, or 16.9 a nm²", "face": "tetragonal MoSi₂(112)", "about": "Part of a network of reactions for the thermal atomic layer deposition of MoSi2 on itself. The slab was cut from the crystal at rev-vdW-DF2's lattice (a = 3.215, c = 7.867 Å), and is 8.3 Å thick, with its lowest 57% of atoms held and Si outermost. In rev-vdW-DF2 it had the lowest surface energy of 19 endings of 9 low-index faces that aren't polar, each in its smallest cell, at chemical potentials midway between those of the film's equilibria with its two neighbouring solids. In rev-vdW-DF2's tests of this slab with Cl, CO and an adatom, a finer k-mesh than the energies' moved an energy of adsorption by up to 0.02 eV (1.8%), a wider cell (where the site was the same) by 0.03 eV (2.3%), and more held layers by 0.09 eV (7.4%), where the percentages are of those energies' mean size. Its outer atoms shift off their symmetric places, in patterns that lie within 0.02 eV a cell of one another. The film is taken to be this form of the crystal, though it may grow in another, or be amorphous.", "method": "Plane-wave PAW DFT in our DFT code. rev-vdW-DF2 made the structures and vibrations, from starts that learned potentials proposed, and r²SCAN+rVV10, optB88-vdW and RPBE are single points on those structures. optB88-vdW is close kin to rev-vdW-DF2, so their agreement shows little. RPBE has no dispersion, so it binds large fragments too weakly, to the slab and to each other. A star marks what is adsorbed. Energies are electronic, with no zero-point energy unless they say so. PET-MAD ran with D3 dispersion. The slab is Mo24Si60, with its lowest 48 atoms held, in a cell of 1.24 nm² by 27.5 Å, with a dipole correction. Its k-mesh is 2×2 shifted for structures and 3×3 for energies, which are extrapolated from a Gaussian smearing of 0.2 eV. Each energy had a search for lower electronic states. rev-vdW-DF2's also tested for a magnet, and the other methods have spin only where it found one. In a bond or a structure the slab's atoms are marked (s) and the layer's (l), and z is from the slab's highest atom under the layer alone. Atoms count as bonded within 1.22 times the sum of their covalent radii plus 0.1 Å, and hollows of different stacking aren't told apart. Wavenumbers are with the slab held still, so by the reduced mass the stretch of a bond to one of its atoms is too low, by up to about half where that atom is much the lighter. The layer is held still too, so the stretch of a heavy atom's bond to one of its light atoms can be several times too low. The layer serves as the surface. Its atoms stay near their places in the lowest arrangement found in which all touch the slab, and none of the slab's moves by over about 1.8 Å. Each energy is taken against that layer alone. Whatever the equation names is added to the whole layer. Whether such a layer would form, or last at a process's temperature, isn't tested here. Each reactant and product is at its lowest found, in a cell of its own with the whole layer.", "the_layer_alone_in_rev-vdW-DF2": {"copies_by_their_bonds": {"Si to 1 Si": 10, "Si to 1 Mo and 2 Si": 5, "Si to 1 Mo and 3 Si": 2, "no bond to the slab": 2, "Si to 1 Mo and 1 Si": 1, "Si to 1 Mo and 4 Si": 1}, "contacts_of_bonding_length_between_copies": {"Si–Si": 33}, "it_rebuilds_the_face": "It moves atoms of the slab by up to about 1.6 Å."}, "search": "The learned potential PET-MAD began 18 scans and 40 guesses with the bonds half made, and refined the lowest. DFT tried 1 of its lowest paths, and a lower one may exist. Moves between sites are taken to be faster than the step.", "known_errors": ["Against 15 barriers of small molecules on Ru, Rh, Ir and NiAl, derived from measurements (three are those of functionals that match molecular beams, one of them RPBE), the mean absolute error was 0.41 eV (46% of the mean size) in rev-vdW-DF2, 0.50 (55%) in r²SCAN+rVV10, 0.35 (39%) in optB88-vdW and 0.16 (18%) in RPBE. On average rev-vdW-DF2 put the 7 from the gas 0.56 eV (77%) too low, the 5 splittings on the surface 0.29 eV (31%) too low and the 3 recombinations 0.28 eV (22%) too high. In rev-vdW-DF2, 29 differences between them of over 0.2 eV (0.87 on average) were 58% off, and 86% had the right sign. So rev-vdW-DF2 missed our pass mark (0.2 eV and 25%, with differences under 50% off and 85% right in sign). RPBE met it. Trends between faces are barely tested. No measured case had a halogen, a precursor or a large ligand, or was on Mo or a silicide.", "That check is of clean faces. Among spectators only two values were checked, water's binding among O on Ru and CO's barrier to burning among O on Rh (with 0.44 of a layer, against the measured 0.5), and the mean absolute error was 0.18 eV (20% of the mean size) in rev-vdW-DF2, 0.33 (37%) in r²SCAN+rVV10, 0.18 (21%) in optB88-vdW and 0.27 (30%) in RPBE. These are too few for a pass.", "A lower arrangement may exist. A fragment that is no step's reactant has seldom had such a start.", "Of 161 random states and tops on covered faces, a search twice as long from another seed found one lower by over 0.1 eV for 29 (18%), by 1.12 eV at most, and only a higher one for 25. It found one for 1 of the 2 that had none.", "In 14 random cases with no spin in the narrower cells, VASP's r²SCAN+rVV10 gave the saddles' heights over their two ends within 0.008 eV of this program's on average (1.0% of their mean size), and 0.04 eV at worst."], "outcome": "The top is a saddle that was converged on DFT's forces, with a negative curvature along its mode. DFT relaxations from its two sides gave the structures before and after it. Those could stop at 0.05 eV/Å, so either may be a shelf and no true minimum.", "top_above_the_reactants_eV": {"covered": {"rev-vdW-DF2": 1.21, "r²SCAN+rVV10": 1.3, "optB88-vdW": 1.15, "RPBE": 1.32, "range": "0.17 eV, 14% of their mean size (0.15 eV without RPBE)"}, "clean": {"rev-vdW-DF2": 1.06, "r²SCAN+rVV10": 1.12, "optB88-vdW": 1.02, "RPBE": 1.06}}, "top_above_the_free_molecule_eV": {"covered": {"rev-vdW-DF2": -0.59, "r²SCAN+rVV10": -0.74, "optB88-vdW": -0.7, "RPBE": 0.05, "range": "0.79 eV, 152% of their mean size (0.15 eV without RPBE)", "signs": "differ, but only by RPBE's"}, "clean": {"rev-vdW-DF2": -0.6, "r²SCAN+rVV10": -0.7, "optB88-vdW": -0.58, "RPBE": 0.17}}, "top_above_the_products_eV": {"covered": {"rev-vdW-DF2": 1.62, "r²SCAN+rVV10": 1.75, "optB88-vdW": 1.59, "RPBE": 1.48, "range": "0.27 eV, 17% of their mean size (0.16 eV without RPBE)"}, "clean": {"rev-vdW-DF2": 1.92, "r²SCAN+rVV10": 2.07, "optB88-vdW": 1.95, "RPBE": 1.91}}, "reaction_energy_eV": {"covered": {"rev-vdW-DF2": -0.41, "r²SCAN+rVV10": -0.45, "optB88-vdW": -0.43, "RPBE": -0.16, "range": "0.29 eV, 80% of their mean size (0.04 eV without RPBE)", "signs": "agree"}, "clean": {"rev-vdW-DF2": -0.86, "r²SCAN+rVV10": -0.95, "optB88-vdW": -0.93, "RPBE": -0.85}}, "rise_of_the_top_from_the_clean_face_eV": {"rev-vdW-DF2": 0.01, "r²SCAN+rVV10": -0.04, "optB88-vdW": -0.12, "RPBE": -0.12, "range": "0.13 eV, of values near zero (0.13 eV without RPBE)", "signs": "too near zero to tell"}, "rates": {"about": "By transition-state theory, at kT/h over the highest in free energy of the top and the two sides, with no tunnelling, diffusion or count of equivalent paths. Where two fragments meet, a constant is per site, and is to be multiplied by both coverages. The adsorbate's atoms vibrate harmonically on a rigid slab, with imaginary modes and those under 50 cm⁻¹ raised to that, which understates the entropy of what is loosely bound. They leave out the layer's own vibrations and the entropy of its arrangements.", "°C": [200, 300, 400], "forward": {"rev-vdW-DF2_zero_point_change_to_the_top_eV": -0.05, "rev-vdW-DF2_prefactor_over_the_top_at_300_°C_per_s": "3.9e+12", "log10_rate_constant_per_s": {"rev-vdW-DF2": [0.2, 2.4, 4.0], "r²SCAN+rVV10": [-0.7, 1.7, 3.3], "optB88-vdW": [0.9, 2.9, 4.4], "RPBE": [-0.9, 1.5, 3.1], "range": [1.8, 1.4, 1.3], "range_without_RPBE": [1.6, 1.2, 1.1]}}, "backward": {"rev-vdW-DF2_zero_point_change_to_the_top_eV": -0.03, "rev-vdW-DF2_prefactor_over_the_top_at_300_°C_per_s": "1.2e+13", "log10_rate_constant_per_s": {"rev-vdW-DF2": [-3.9, -0.9, 1.2], "r²SCAN+rVV10": [-5.3, -2.1, 0.2], "optB88-vdW": [-3.6, -0.6, 1.4], "RPBE": [-2.4, 0.3, 2.3], "range": [2.9, 2.4, 2.1], "range_without_RPBE": [1.7, 1.5, 1.2]}}, "from_the_gas": {"about": "Of an ideal gas that is trapped at every collision, and then either leaves or takes this step, on 15 sites a nm².", "collisions_per_site_and_s_at_10_Pa": [16000.0, 14000.0, 13000.0], "log10_chance_per_collision": {"rev-vdW-DF2": [0.0, -0.1, -0.3], "r²SCAN+rVV10": [0.0, 0.0, 0.0], "optB88-vdW": [0.0, 0.0, -0.1], "RPBE": [-5.0, -4.8, -4.7], "range": [5.0, 4.8, 4.7], "range_without_RPBE": [0.0, 0.1, 0.3]}}}, "in_rev-vdW-DF2": {"apart": {"HCN*": "C to 1 Si; N to 1 Si", "CH*": "C to 3 Si", "N*": "N to 3 Si"}, "along_the_path": {"before": {"eV_against_the_top_on_the_structures_mesh": -0.66, "parting_C1–N3_Å": 1.49, "bonded": "C to 2 Si; N to 2 Si"}, "top": {"eV_against_the_top_on_the_structures_mesh": 0.0, "parting_C1–N3_Å": 2.17, "bonded": "C to 2 Si; N to 2 Si"}, "after": {"eV_against_the_top_on_the_structures_mesh": -0.54, "parting_C1–N3_Å": 2.97, "bonded": "C to 2 Si; N to 2 Si"}}, "at_the_top": {"bonds_to_the_slab_Å": {"C1–Si(l)": [1.83, 1.84], "N3–Si(l)": [1.7, 1.73]}, "own_bonds_Å": {"C1–H2": 1.09}, "bader_charge_e": -3.05, "bader_charges_e": {"C1": -1.37, "H2": 0.09, "N3": -1.78}, "work_function_eV": {"the_layer_alone": 4.59, "with_it": 4.54}, "wavenumbers_cm-1": "312i 227 483 581 620 679 789 892 3092", "structure_Å": "C1 0.00 0.00 3.32; H2 -0.02 0.02 4.41; N3 -2.09 -0.37 2.87; Si(l) -1.15 0.93 2.23; Si(l) 1.14 -0.96 2.24; Si(l) -2.45 -1.65 1.79"}}, "doubts": ["Some of these results are doubtful; see the notes after them."], "notes_on_the_results": {"doubts": ["HCN* moves distant atoms of the slab or the layer by up to 1.17 Å, so its energy may include a change of the face itself.", "HCN* on the clean face moves distant atoms of the slab by up to 0.58 Å, so its energy may include a change of the face itself.", "CH* moves distant atoms of the slab or the layer by up to 0.55 Å, so its energy may include a change of the face itself.", "CH* on the clean face moves distant atoms of the slab by up to 0.46 Å, so its energy may include a change of the face itself.", "N* moves distant atoms of the slab or the layer by up to 0.55 Å, so its energy may include a change of the face itself.", "N* on the clean face moves distant atoms of the slab by up to 0.46 Å, so its energy may include a change of the face itself.", "The top moves distant atoms of the slab or the layer by up to 0.73 Å, so its energy may include a change of the face itself.", "The clean face's top moves distant atoms of the slab by up to 0.53 Å, so its energy may include a change of the face itself."]}, "run_times": ["a search for a fragment's layers with the learned potential PET-MAD (113 atoms): 2,237 s on 16 vCPUs (AMD EPYC).", "anneals by molecular dynamics, and relaxations with a learned potential, and not DFT (105 atoms): 147 s on one shared H100.", "relaxations with a learned potential, and not DFT (105 atoms): 1 s on one shared H100.", "rev-vdW-DF2 relaxation of a slab in our DFT code, 5 runs (105 atoms): 83 to 155 s each on 16 vCPUs (AMD EPYC, Intel Xeon).", "rev-vdW-DF2 single point on a slab in our DFT code, with a search for lower electronic states, 6 runs (105 to 108 atoms): 18 to 474 s each on 16 vCPUs (AMD EPYC, Intel Xeon).", "a search for a fragment's poses with the learned potential PET-MAD (108 atoms): 221 s on 16 vCPUs (AMD EPYC).", "a search for a step's saddles with the learned potential PET-MAD (108 atoms): 1,039 s on 16 vCPUs (Intel Xeon).", "rev-vdW-DF2 search for a saddle and its ends in our DFT code, with the learned potential PET-MAD choosing the steps (108 atoms): 635 s on 16 vCPUs (AMD EPYC).", "r²SCAN+rVV10 single point on a slab in our DFT code, with a search for lower electronic states, 3 runs (105 to 108 atoms): 106 to 304 s each on 16 vCPUs (AMD EPYC, Intel Xeon).", "optB88-vdW single point on a slab in our DFT code, with a search for lower electronic states, 3 runs (105 to 108 atoms): 37 to 95 s each on 16 vCPUs (AMD EPYC, Intel Xeon).", "RPBE single point on a slab in our DFT code, with a search for lower electronic states, 3 runs (105 to 108 atoms): 45 to 56 s each on 16 vCPUs (AMD EPYC, Intel Xeon).", "rev-vdW-DF2 force constants of an adsorbate by finite differences in our DFT code (108 atoms): 447 s on 16 vCPUs (Intel Xeon)."]}